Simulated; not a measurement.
{"formula": "LaSc3S6", "space_group": "P2_1/m", "property": "band gap under pressure", "method": {"name": "r²SCAN, from cells of slightly less and more volume with the shape and atoms relaxed, at 0 K", "program": "dft", "known_error": "In our tests of r²SCAN on nine mostly stiff crystals without moments, the gap's dE/d ln V was on average 1.0 eV from the measured one and its dE/dP 7 meV per GPa, though a soft crystal's error per GPa can be many times that."}, "structure": {"cell": {"a": 10.72, "b": 3.838, "c": 10.926, "beta": 109.42}, "sites": [["La", "2e", 0.0553, 0.25, 0.2008], ["Sc", "2e", 0.1612, 0.25, 0.5912], ["Sc", "2e", 0.4513, 0.25, 0.3364], ["Sc", "2e", 0.6766, 0.25, 0.9986], ["S", "2e", 0.1286, 0.25, 0.9649], ["S", "2e", 0.3892, 0.25, 0.5536], ["S", "2e", 0.477, 0.25, 0.1117], ["S", "2e", 0.7189, 0.25, 0.7654], ["S", "2e", 0.7952, 0.25, 0.252], ["S", "2e", 0.9189, 0.25, 0.5847]], "relaxed_in": "r²SCAN", "starting_structure": "a calculated one from the Alexandria database"}, "values": {"gap_slope_with_pressure_meV_per_GPa": -30.5, "gap_slope_with_log_volume_eV": 2.5, "least_direct_gap_slope_with_log_volume_eV": 2.5, "hydrostatic_bulk_modulus_GPa": 81.7}, "ground_state": {"method": "r²SCAN", "program": "dft", "energy_above_hull_meV_per_atom": 32, "band_gap_eV": 0.97, "magnetic_order": "none"}, "notes_on_the_results": {"notes": ["With 2% less and more volume (steps of 0.02 in ln V), and the shape and atoms relaxed, the pressure changes by +1.71 and −1.55 GPa, which is a bulk modulus of 81.7 GPa. Each 1% of volume changes a by 0.41%, b by 0.33% and c by 0.27%, and the angles too.", "The r²SCAN gap changes by −52 meV when squeezed and by +48 meV when stretched, so dE/d ln V is 2.50 eV and dE/dP is −30.5 meV per GPa.", "The gap stays direct, so the least direct gap has nearly the same slope.", "The remaining notes are on the crystal's structure and ground state.", "At its size, the gap in r²SCAN is typically 20 to 40% too narrow, by our tests, and can be under half the real one."]}, "run_times": {"this_property": ["r²SCAN relaxation in a fixed cell, 9 runs (20 atoms, 90 k-points): from 17 s (3 steps) to 34 s (6 steps) on 16 vCPUs (AMD EPYC), summing to 3.9 min.", "r²SCAN single point with band energies, 3 runs (20 atoms, bands at 32 k-points): from 12 s to 13 s (both of those: 56 k-points) on 16 vCPUs (AMD EPYC), summing to 37 s.", "Together these used 73 vCPU-minutes."]}}